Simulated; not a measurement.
{"series": "Ions by the loss of CO from Ru(acac)ₙ(CO), in the gas", "what_changes": "the number of acac ligands, n", "about": "These values are gathered from the members' own records, and the series may have further members that aren't given here. A pair of members is compared in the methods that have both. The methods disagree on it if two put it in opposite orders, each by more than any stated margin, and it's otherwise too close to tell if one is within that margin. Signs are counted likewise. A percentage is null where the mean size is within the margin. Agreement between methods doesn't show that they're right.", "quantities": [{"quantity": "the threshold at 0 K of dissociative ionisation, in eV", "methods_and_checks": ["A threshold is the least energy that an electron has to bring for the parts at rest, with no barrier or resonance calculated, and a negative one means that the step gives out energy. Single points in PySCF, in a triple-zeta basis with diffuse functions (quadruple zeta for CCSD(T)), on ωB97X-D3(BJ) structures, with a shared spin–orbit shift and, unless the value is vertical, zero-point energy. A member may never have been made. Each ion has the lowest form that any start reached. Other isomers weren't searched for, and may lie lower. The check that follows covers only the members that are marked as within it. On 16 measured thresholds of dissociative ionisation (of halomethanes, three hydrides and three carbonyls), ωB97M-V is off by a mean of 0.25 eV (2.1%), which passes the limit of 3% that was set beforehand, as do its trends."], "members": [{"member": "e⁻ + Ru(CO) → Ru⁺ + CO + 2 e⁻", "note": "CCSD(T) is unsure, since its triples move it by 0.65 eV for this value. One determinant may give only part of the spin–orbit lowering of the free Ru⁺, so thresholds that produce it may be too high.", "ωB97M-V": 8.79, "PBE0-D3(BJ)": 9.43, "r²SCAN-D4": 9.93, "B2GP-PLYP-D3(BJ)": 9.32, "CCSD(T)": 9.14}, {"member": "e⁻ + Ru(acac)(CO) → Ru(acac)⁺ + CO + 2 e⁻", "ωB97M-V": 8.79, "PBE0-D3(BJ)": 9.07, "r²SCAN-D4": 9.28, "B2GP-PLYP-D3(BJ)": 9.18}, {"member": "e⁻ + Ru(acac)2(CO) → Ru(acac)2⁺ + CO + 2 e⁻", "note": "In PBE0-D3(BJ) and r²SCAN-D4, Ru(acac)2⁺ slid away from the electronic state that it started in.", "ωB97M-V": 8.08, "PBE0-D3(BJ)": 8.13, "r²SCAN-D4": 8.17, "B2GP-PLYP-D3(BJ)": 8.41}], "agreement": {"margin": 0.05, "all methods": {"on_each_member's_sign": {"agree": 3, "disagree": 0}, "on_each_pair's_order": {"agree": 2, "disagree": 0, "too_close_to_tell": 1}}, "PBE0-D3(BJ) against ωB97M-V": {"on_each_member's_sign": {"agree": 3, "disagree": 0}, "on_each_pair's_order": {"agree": 2, "disagree": 0, "too_close_to_tell": 1}, "mean_difference": 0.323, "mean_absolute_difference_as_percent_of_the_mean_size": 3.8, "mean_absolute_difference_in_changes_between_members_as_percent_of_their_mean_size": 83.1}, "r²SCAN-D4 against ωB97M-V": {"on_each_member's_sign": {"agree": 3, "disagree": 0}, "on_each_pair's_order": {"agree": 2, "disagree": 0, "too_close_to_tell": 1}, "mean_difference": 0.573, "mean_absolute_difference_as_percent_of_the_mean_size": 6.7, "mean_absolute_difference_in_changes_between_members_as_percent_of_their_mean_size": 147.9}, "B2GP-PLYP-D3(BJ) against ωB97M-V": {"on_each_member's_sign": {"agree": 3, "disagree": 0}, "on_each_pair's_order": {"agree": 2, "disagree": 0, "too_close_to_tell": 1}, "mean_difference": 0.417, "mean_absolute_difference_as_percent_of_the_mean_size": 4.9, "mean_absolute_difference_in_changes_between_members_as_percent_of_their_mean_size": 28.2}}}, {"quantity": "the threshold at 0 K of dissociative attachment, with the electron on what remains, in eV", "methods_and_checks": ["A threshold is the least energy that an electron has to bring for the parts at rest, with no barrier or resonance calculated, and a negative one means that the step gives out energy. Single points in PySCF, in a triple-zeta basis with diffuse functions (quadruple zeta for CCSD(T)), on ωB97X-D3(BJ) structures, with a shared spin–orbit shift and, unless the value is vertical, zero-point energy. A member may never have been made. Each ion has the lowest form that any start reached. Other isomers weren't searched for, and may lie lower. Thresholds of attachment aren't checked against measurements."], "members": [{"member": "e⁻ + Ru(CO) → Ru⁻ + CO", "note": "One determinant may give only part of the spin–orbit lowering of the free Ru⁻, so thresholds that produce it may be too high.", "ωB97M-V": 0.96, "PBE0-D3(BJ)": 1.34, "r²SCAN-D4": 1.58, "B2GP-PLYP-D3(BJ)": 1.31, "CCSD(T)": 0.89}, {"member": "e⁻ + Ru(acac)(CO) → Ru(acac)⁻ + CO", "ωB97M-V": 1.71, "PBE0-D3(BJ)": 1.97, "r²SCAN-D4": 2.1, "B2GP-PLYP-D3(BJ)": 2.0}, {"member": "e⁻ + Ru(acac)2(CO) → Ru(acac)2⁻ + CO", "ωB97M-V": 0.57, "PBE0-D3(BJ)": 0.83, "r²SCAN-D4": 0.9, "B2GP-PLYP-D3(BJ)": 0.66}], "agreement": {"margin": 0.05, "all methods": {"on_each_member's_sign": {"agree": 3, "disagree": 0}, "on_each_pair's_order": {"agree": 3, "disagree": 0}}, "PBE0-D3(BJ) against ωB97M-V": {"on_each_member's_sign": {"agree": 3, "disagree": 0}, "on_each_pair's_order": {"agree": 3, "disagree": 0}, "mean_difference": 0.3, "mean_absolute_difference_as_percent_of_the_mean_size": 27.8, "mean_absolute_difference_in_changes_between_members_as_percent_of_their_mean_size": 10.5}, "r²SCAN-D4 against ωB97M-V": {"on_each_member's_sign": {"agree": 3, "disagree": 0}, "on_each_pair's_order": {"agree": 3, "disagree": 0}, "mean_difference": 0.447, "mean_absolute_difference_as_percent_of_the_mean_size": 41.4, "mean_absolute_difference_in_changes_between_members_as_percent_of_their_mean_size": 25.4}, "B2GP-PLYP-D3(BJ) against ωB97M-V": {"on_each_member's_sign": {"agree": 3, "disagree": 0}, "on_each_pair's_order": {"agree": 3, "disagree": 0}, "mean_difference": 0.243, "mean_absolute_difference_as_percent_of_the_mean_size": 22.5, "mean_absolute_difference_in_changes_between_members_as_percent_of_their_mean_size": 22.8}}}]}